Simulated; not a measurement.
{"formula": "Ti5IrPt4", "space_group": "P4/mmm", "property": "a calculation that gave no result", "of": {"calculation": "magnetocrystalline anisotropy", "settings": {"functional": "r2SCAN", "self-consistent": false}}, "method": {"name": "magnetocrystalline anisotropy, for the crystal as relaxed in r²SCAN", "program": "dft"}, "notes": ["The remaining notes are on the crystal's structure and ground state.", "r²SCAN can give a metal moments that are too large, or that the real one lacks, and can choose the wrong order."], "caution": "The crystal's structure or ground state is in some doubt; see the notes after the results.", "structure": {"cell": {"a": 2.835, "c": 19.022}, "sites": [["Ti", "1a", 0, 0, 0], ["Ti", "2g", 0, 0, 0.2026], ["Ti", "2g", 0, 0, 0.406], ["Ir", "1d", 0.5, 0.5, 0.5], ["Pt", "2h", 0.5, 0.5, 0.1017], ["Pt", "2h", 0.5, 0.5, 0.3039]], "relaxed_in": "r²SCAN", "starting_structure": "a calculated one from the Alexandria database"}, "ground_state": {"method": "r²SCAN", "program": "dft", "energy_above_hull_meV_per_atom": 23, "magnetic_order": "antiferromagnetic", "kind_of_order_is_decided_in_this_method": false}, "notes_on_the_results": {"notes": ["The anisotropy is not settled, since the spins' response to spin–orbit coupling could not be solved.", "The remaining notes are on the crystal's structure and ground state.", "The magnetic order is undecided, since the lowest states are too close to rank with confidence."]}, "run_times": {"this_calculation": ["r²SCAN single point with force-theorem magnetic anisotropy, stopped by an error (20 atoms, 169 k-points, spin-polarised): 67 s on 16 vCPUs (AMD EPYC)."]}}